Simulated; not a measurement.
{"formula": "Na2UPuN4", "space_group": "P2/m", "property": "relaxed structure and formation energy", "method": {"name": "r²SCAN", "program": "dft", "known_error": "On compounds of Pa to Cm in our tests, with or without rVV10, it missed over 50 measured formation enthalpies by 0.07 to 0.08 eV per atom and 147 volumes by 2.2% on average."}, "notes": ["A learned potential took the relaxation's first steps, and DFT finished it. No distortion of lower symmetry was looked for, except any that an order of spins or orbitals brings, so the crystal may be unstable against one.", "The values with spin–orbit coupling rest on a further run, with no atom moved and the spins started along c. All the others leave it out. With Pa to Cm we haven't tested the coupling's effect on the formation energy against measurement, and it can differ much between functionals and between programs.", "The hull is built from a list of measured and predicted phases of these elements, in the same method. Most of those were relaxed by a learned potential and then loosely by DFT, which in a few left the potential's cell as it was.", "In our tests the cohesive energies of Th to Cm missed by up to 1 eV per atom.", "The density takes Pu's mass number as 244.", "A label such as Na1 counts that element's sites, in the structure's order.", "The formation energy is relative to bcc Na, α-U, distorted δ-Pu (not its usual form, antiferromagnetic in r²SCAN, unlike the real metal) and N₂ molecules.", "Our list of phases has no other structure of this formula, so none was compared.", "A partly filled 5f shell has several states in r²SCAN, and a calculation can end in one that is up to 0.1 eV per atom above the lowest, with another gap and another ranking of the magnetic orders. In our tests against measurement, r²SCAN bound U₂N₃ too strongly, by 0.12 to 0.15 eV per atom, though it had UN's formation energy right.", "The moments on plutonium are the spins alone, without the orbital moment, which opposes the spin and is usually as large or larger. The real moments on plutonium, and their order, may be quite different, or they may vanish.", "Uranium and plutonium have no stable isotopes, so this crystal is radioactive.", "r²SCAN can choose the wrong magnetic order, or give one to a crystal that really has none."], "caution": "Some of these results are doubtful; see the notes after them.", "values": {"formation_energy_eV_per_atom": -1.168, "energy_above_hull_meV_per_atom": 0, "cohesive_energy_eV_per_atom": 4.92, "band_gap_eV": 0.81, "gap_is_direct": false, "least_direct_gap_eV": 0.86, "density_g_per_cm3": 8.15, "volume_Å3_per_atom": 14.87, "magnetic_order": "ferromagnetic", "kind_of_order_is_decided_in_this_method": false, "net_moment_μB_per_formula_unit": 4.0, "formation_energy_with_spin_orbit_eV_per_atom": -1.218, "dimensions_of_bonding": 3, "is_polar": false, "nearest_neighbours_Å": {"U–N": 2.17, "Pu–N": 2.31, "Na–N": 2.6}, "neighbours": {"Na1": "6 N (2 at 2.60 and 4 at 2.66 Å) [NaN₆ octahedron, angles 78 to 102°]", "Na2": "6 N (4 at 2.71 and 2 at 2.78 Å) [NaN₆ octahedron, angles 81 to 99°]", "U": "6 N (2 at 2.17 and 4 at 2.23 Å), 6 Na (2 at 3.44 and 4 at 3.46 Å), 4 Pu at 3.50 Å and 2 U at 3.51 Å [UN₆ octahedron, angles 77 to 103°]", "Pu": "6 N (4 at 2.31 and 2 at 2.38 Å), 6 Na (2 at 3.44 and 4 at 3.46 Å), 4 U at 3.50 Å and 2 Pu at 3.51 Å [PuN₆ octahedron, angles 76 to 104°]", "N1": "2 U at 2.23 Å, 1 Pu at 2.38 Å and 3 Na (1 at 2.60 and 2 at 2.71 Å)", "N2": "1 U at 2.17 Å, 2 Pu at 2.31 Å and 3 Na (2 at 2.66 and 1 at 2.78 Å)"}, "shortest_distances_of_other_pairs_Å": {"Na–Na": 3.5}, "lowest_mixture_of_other_formulas": [{"formula": "NaPuN2", "space_group": "R-3m", "share_of_atoms": 0.5, "formation_energy_eV_per_atom": -0.955, "structure_is_from": "Alexandria"}, {"formula": "NaUN2", "space_group": "R-3m", "share_of_atoms": 0.5, "formation_energy_eV_per_atom": -1.274, "structure_is_from": "Alexandria"}], "energy_above_that_mixture_meV_per_atom": -53}, "structure": {"cell": {"a": 5.966, "b": 3.506, "c": 6.055, "beta": 110.09}, "sites": [["Na", "1a", 0, 0, 0], ["Na", "1f", 0, 0.5, 0.5], ["U", "1e", 0.5, 0.5, 0], ["Pu", "1g", 0.5, 0, 0.5], ["N", "2m", 0.3123, 0, 0.7882], ["N", "2n", 0.3185, 0.5, 0.2548]], "relaxed_in": "r²SCAN", "before_relaxation": {"source": "a calculated one from the Alexandria database", "space_group": "P2/m", "cell": {"a": 6.004, "b": 3.503, "c": 6.092, "beta": 110.31}, "sites": [["Na", "1a", 0, 0, 0], ["Na", "1f", 0, 0.5, 0.5], ["U", "1e", 0.5, 0.5, 0], ["Pu", "1g", 0.5, 0, 0.5], ["N", "2m", 0.3167, 0, 0.7876], ["N", "2n", 0.3229, 0.5, 0.2634]]}}, "notes_on_the_results": {"notes": ["Through its 6 N, Na1 shares edges with 6 Na, 4 U and 2 Pu, and corners with 6 Pu. Through its 6 N, Na2 shares edges with 6 Na, 2 U and 4 Pu, and corners with 6 U. Through its 6 N, U shares edges with 6 Na, 2 U and 4 Pu, and corners with 6 Na. Through its 6 N, Pu shares edges with 6 Na, 4 U and 2 Pu, and corners with 6 Na.", "The magnetic order is undecided, since the states that were compared may fill their orbitals differently.", "The band gap is indirect, from the zone-boundary point k = (0.5, 0, 0) to a point near k = (0.5, 0.28, 0). Both edges of the gap belong to the majority spin. The least direct gap within one spin lies at the zone-boundary point k = (0.5, 0, 0). r²SCAN puts the filled 5f levels of plutonium too high and the empty ones too low, so the real gap may be much wider than r²SCAN's. Spin–orbit coupling, which is left out, splits the 5f bands of uranium and plutonium, and may change the band gap markedly. Here k is in the reciprocal axes of the conventional cell.", "Its bands have no values with spin–orbit coupling, which may change them markedly.", "The electrons can settle in several states here, whose bands differ. The runs for the bands were checked against the state that gives the energy, by their energy and their gap on its k-mesh. None of the fresh runs for the bands found that state again. So the last ones each first repeated the run that gives the energy, in the DFT code, and began from its saved density, by checkpoint.read. Their times include that repeat, but their listed inputs have neither it nor that setting.", "A further start on the same structure and k-points, with the DFT code's light search for a lower state, ended at the same energy. That search tries few states, and is no full test of this one's stability, so there may be a lower one, with other bands."]}, "run_times": {"relaxation_and_ground_state": ["The learned potential PET-OMat, first guess at the structure, which DFT may not use (8 atoms): 10 s on 4 vCPUs (AMD EPYC).", "r²SCAN single point, 4 runs (8 atoms, spin-polarised): from 53 s (144 k-points, light settings) to 4.3 min (80 k-points) on 4 vCPUs (Intel Xeon), summing to 7.8 min.", "r²SCAN single point, 16 runs (spin-polarised): from 10 s (16 atoms, 80 k-points, light settings) to 5.8 min (16 atoms, 180 k-points) on 16 vCPUs, summing to 20 min.", "r²SCAN relaxation, with its SCF unconverged, 2 runs (8 atoms, spin-polarised): 22 s (144 k-points) and 2.1 min (336 k-points, 1 step) on 16 vCPUs.", "r²SCAN relaxation, 6 runs (spin-polarised): from 63 s to 8.5 min (both of those: 16 atoms, 80 k-points, 7 steps) on 16 vCPUs, summing to 22 min.", "r²SCAN single point with band energies, 8 runs (8 atoms, 336 k-points, spin-polarised): from 33 s (bands at 302 k-points) to 5.9 min (bands at 17 k-points) on 16 vCPUs, summing to 26 min.", "r²SCAN single point with band energies (8 atoms, 96 k-points, bands at 16 k-points, spin-polarised): 5.3 min on 4 vCPUs (Intel Xeon).", "r²SCAN+SOC single point with band energies, 2 runs (8 atoms, 96 k-points): 72 s (with a search for the band edges over many further k-points) and 1.8 min (bands at 16 k-points) on 16 vCPUs.", "r²SCAN single point with a light search for a lower state (8 atoms, 336 k-points, spin-polarised): 2.6 min on 16 vCPUs (Intel Xeon).", "Together these used 21 vCPU-hours."]}}